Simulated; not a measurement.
{"formula": "P2N6H10S", "space_group": "P2_1/c", "property": "point defect", "of": {"defect": "F on S's site"}, "method": {"name": "HSE06 supercell at one k-point, with the atoms held where r²SCAN+rVV10 left them after a search in PBEsol, and corrected for its size", "program": "VASP 6.6.1, with our DFT code for the band gap and the permittivities, and pydefect 0.10.1 for the correction"}, "notes": ["Charges from +1 to −1 were calculated, in a supercell of 152 atoms whose images lie 11.7 Å apart. There, at one mean-value k-point, away from Γ, VASP relaxed eleven defect structures with PBEsol, and then, with r²SCAN+rVV10, the best at each charge that the defect held. A relaxation stops, often at its first step in the second functional, once it is predicted to gain under 4 meV more in the first or 8 meV in the second, and that gain is counted. One that runs out of steps may have up to 50 meV left. The size correction (after Kumagai and Oba) uses a static permittivity of 4.4 to 6.3 by axis.", "Only the nearest neighbours are listed, so longer bonds may be left out.", "The remaining notes are on the crystal's structure and ground state.", "In a crystal of molecules, the gap in r²SCAN+rVV10 was typically 35 to 45% narrower than by G₀W₀ in our tests."], "caution": "Some of these results are doubtful; see the notes after them.", "values": {"host_band_gap_eV": 5.65, "stable_charges": [1, -1], "transition_levels": [{"charges": "+1/-1", "above_valence_band_eV": 3.03, "below_conduction_band_eV": 2.62}]}, "structure": {"cell": {"a": 9.954, "b": 7.555, "c": 9.862, "beta": 107.38}, "sites": [["P", "4e", 0.1345, 0.0851, 0.2152], ["P", "4e", 0.3074, 0.6985, 0.6583], ["N", "4e", 0.0125, 0.5631, 0.2424], ["N", "4e", 0.0803, 0.2203, 0.0761], ["N", "4e", 0.1689, 0.6159, 0.6813], ["N", "4e", 0.2995, 0.5895, 0.1267], ["N", "4e", 0.339, 0.6026, 0.523], ["N", "4e", 0.4389, 0.6881, 0.8076], ["H", "4e", -0.0053, 0.1758, -0.0031], ["H", "4e", 0.0186, 0.0389, 0.6769], ["H", "4e", 0.0581, 0.6766, 0.2208], ["H", "4e", 0.1569, 0.242, 0.5329], ["H", "4e", 0.2691, 0.542, 0.0261], ["H", "4e", 0.263, 0.5242, 0.4601], ["H", "4e", 0.2971, 0.4998, 0.2027], ["H", "4e", 0.3993, 0.6631, 0.4693], ["H", "4e", 0.4516, 0.5649, 0.8517], ["H", "4e", 0.4687, 0.2347, 0.7032], ["S", "4e", 0.2975, 0.2078, 0.3538]], "relaxed_in": "r²SCAN+rVV10", "starting_structure": "a calculated one from the Materials Project"}, "ground_state": {"method": "r²SCAN+rVV10", "program": "our DFT code", "energy_above_hull_meV_per_atom": 0, "magnetic_order": "none"}, "notes_on_the_results": {"notes": ["VASP then ran HSE06 on three of the defect's structures and on the perfect cell, with the atoms held. Those are the states that were stable in r²SCAN or might become so, and the hybrid hasn't tested any other charge. The valence-band top is the perfect cell's highest level, moved by r²SCAN's step from its k-point to the true top, and the gap of 5.7 eV is HSE06's by our DFT code.", "As the Fermi level rises through the gap, the defect's charge goes from +1 to −1. (+1/−1) lies 3.03 eV above the valence-band top and 2.62 eV below the conduction-band bottom. It takes more than one electron at once (negative U), and there the charge 0 lies 0.77 eV higher.", "Counting from the valence-band top, the study from r²SCAN+rVV10's energies, in the same gap, has (+1/−1) at 2.94 eV.", "At a charge of +1, it has 1 P at 1.59 Å, where S had 1 P at 2.01 Å, and lies 0.6 Å off the site. At a charge of −1, it has 5 H at 1.73 to 1.94 Å, where S had 1 P at 2.01 Å (of which 1 P is now 3.25 Å away), and lies 1.3 Å off the site, and one H atom has moved 1.8 Å towards the defect's site.", "HSE06 often makes so wide a gap too narrow, by a few tenths of an eV or, in the widest, by over 2 eV, so levels may lie further from one edge or both than is given, and one just inside the true gap may be missed."], "on_the_method": {"known_error": "Twenty donors' levels were 0.13 eV from measured ones on average, but the eight deeper than 0.1 eV were 0.3 off and the worst 1.2."}}, "run_times": {"this_property": ["Our DFT code, r²SCAN single point, 2 runs (76 atoms): 9 s (18 k-points) and 29 s (60 k-points) on 16 vCPUs (Intel Xeon).", "Our DFT code, r²SCAN single point with band energies, 3 runs (76 atoms): from 8 s (18 k-points, bands at 5 k-points) to 42 s (18 k-points, bands at 68 k-points) on 16 vCPUs, summing to 73 s.", "Our DFT code, HSE06 single point (76 atoms, 8 k-points): 89 s on 32 vCPUs (Intel Xeon).", "Our DFT code, r²SCAN DFPT Γ-point phonons, permittivity and Born charges with their ground state (76 atoms, 18 k-points, further k-points of its own for the field's response): 4.8 min on 16 vCPUs (Intel Xeon).", "pydefect, finite-size charge corrections, 18 runs: 2 to 3 s each on 4 vCPUs, summing to 39 s.", "Its runs, timed or not, include those on the perfect crystal, and the semilocal search for the defect's structures."]}}